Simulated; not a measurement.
{"formula": "ScNi2Zn4", "space_group": "I4/mmm", "property": "relaxed structure and formation energy", "method": {"name": "r²SCAN", "program": "dft", "known_error": "On alloys and other crystals with few anions or none in our tests, it missed measured formation enthalpies by 0.05 eV per atom and volumes by 1.5% on average. Its competing phases and elements may have used any of our builds. Put on one zero, their energies agreed within 0.13 meV per atom in nine of ten, but about one magnetic run in fifty ended in another state."}, "notes": ["A learned potential took the relaxation's first steps, and DFT finished it. No distortion of lower symmetry was looked for, except any that an order of spins or orbitals brings, so the crystal may be unstable against one.", "The hull is built from a list of measured and predicted phases of these elements, in the same method. Most of those were relaxed by a learned potential and then loosely by DFT, which in a few left the potential's cell as it was.", "In our tests the cohesive energies of 22 transition metals missed by 0.4 eV per atom on average, and a compound carries its elements' errors in proportion.", "The states at the Fermi level are averaged over about 0.1 eV.", "The formation energy is relative to hcp Sc (ferromagnetic in r²SCAN, unlike the real metal; the moments lower that metal by about 40 meV per Sc atom), ferromagnetic fcc Ni and hcp Zn.", "Our list of phases has no other structure of this formula, so none was compared."], "structure": {"cell": {"a": 6.238, "c": 4.908}, "sites": [["Sc", "2a", 0, 0, 0], ["Ni", "4d", 0, 0.5, 0.25], ["Zn", "8h", 0.3041, 0.3041, 0]], "relaxed_in": "r²SCAN", "before_relaxation": {"source": "a calculated one from the Alexandria database", "space_group": "I4/mmm", "cell": {"a": 6.324, "c": 4.97}, "sites": [["Sc", "2a", 0, 0, 0], ["Ni", "4d", 0, 0.5, 0.25], ["Zn", "8h", 0.3037, 0.3037, 0]]}}, "values": {"formation_energy_eV_per_atom": -0.295, "energy_above_hull_meV_per_atom": 51, "cohesive_energy_eV_per_atom": 3.04, "band_gap_eV": 0.0, "states_at_fermi_level_per_eV_per_atom": 0.44, "unenhanced_sommerfeld_coefficient_mJ_per_K2_per_mol_of_atoms": 1.04, "density_g_per_cm3": 7.37, "volume_Å3_per_atom": 13.64, "magnetic_order": "none", "dimensions_of_bonding": 3, "is_polar": false, "nearest_neighbours_Å": {"Zn–Zn": 2.44, "Ni–Ni": 2.45, "Sc–Zn": 2.68}, "neighbours": {"Sc": "12 Zn (4 at 2.68 and 8 at 3.00 Å)", "Ni": "2 Ni at 2.45 Å and 8 Zn at 2.57 Å", "Zn": "4 Zn (2 at 2.44 and 2 at 2.63 Å), 4 Ni at 2.57 Å and 3 Sc (1 at 2.68 and 2 at 3.00 Å)"}, "shortest_distances_of_other_pairs_Å": {"Sc–Ni": 3.35}, "lowest_mixture_of_other_formulas": [{"formula": "ScNi2Zn3", "space_group": "Imm2", "share_of_atoms": 0.49, "formation_energy_eV_per_atom": -0.379, "structure_is_from": "our own calculations"}, {"formula": "ScNi4Zn8", "space_group": "I4/mmm", "share_of_atoms": 0.265, "formation_energy_eV_per_atom": -0.291, "structure_is_from": "Alexandria"}, {"formula": "ScNiZn4", "space_group": "P-62m", "share_of_atoms": 0.245, "formation_energy_eV_per_atom": -0.341, "structure_is_from": "our own calculations"}], "energy_above_that_mixture_meV_per_atom": 51}, "notes_on_the_results": {"notes": ["No lower state came from starting with parallel or opposed spins."]}, "run_times": {"relaxation_and_ground_state": ["The learned potential PET-OMat, first guess at the structure, which DFT may not use (7 atoms): 7 s on 4 vCPUs (AMD EPYC).", "r²SCAN single point, 12 runs: from 5 s (7 atoms, 320 k-points, light settings) to 24 s (14 atoms, 160 k-points, spin-polarised, light settings) on 4 vCPUs (AMD EPYC), summing to 2.3 min.", "r²SCAN single point (14 atoms, 180 k-points, spin-polarised, light settings): 12 s on 16 vCPUs (AMD EPYC).", "r²SCAN relaxation (7 atoms, 360 k-points, 6 steps): 15 s on 4 vCPUs (AMD EPYC).", "r²SCAN single point with band energies (7 atoms, 8×8×8 k-mesh, bands at 248 k-points): 12 s on 4 vCPUs (AMD EPYC).", "Together these used 15 vCPU-minutes."]}}